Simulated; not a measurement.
{"formula": "ZrZn2Ga", "space_group": "P4/mmm", "property": "orbital make-up of the electronic states", "method": {"name": "r²SCAN, with Löwdin's projections of the states", "program": "our DFT code", "known_error": "In our tests on 61 crystals, our DFT code and VASP agreed within 0.05 eV on a centre and 1 point on a share nine times in ten, but another choice of orbitals often changes a share by 10 to 60% of itself, and typically moves a centre by 0.1 eV, or by 0.3 for an early metal's d and 0.7 for a metal's p."}, "notes": ["Our DFT code projects the states on free atoms' orbitals, made orthogonal by Löwdin's method, and our own script averages over energy, so counts and shares are approximate.", "A shell's centre is the mean energy of the middle 80% of its filled states, over all its element's atoms, and its marks are the means around their 10% and 90% points. Its count includes its share of the bonds, so a formally empty shell has one too.", "In our tests against measurement (in arXiv:1505.05245 and arXiv:2007.11150), r²SCAN put the d states of Zn and Cd 1.6 to 3.2 eV too high.", "Energies are from the Fermi level, and states are counted down to −17 eV. A shell may have gaps between its marks, so its centre is a mean and needn't be a level. Weight in a distant band can pull a mark far out, and the centre too.", "Densities of states are of both spins, and are converged to about 5%, except beside narrow peaks and in dips. Those at the Fermi level are averaged over about 0.1 eV, so beside a steep edge they take in its tail.", "The rest of the states lies in shells that aren't named, such as most elements' outer s, or in no orbital, as between the atoms. Most metals' empty p shells aren't projected on, so their neighbours' counts and shares take in part of that weight."], "structure": {"cell": {"a": 3.99, "c": 4.119}, "sites": [["Zr", "1a", 0, 0, 0], ["Zn", "2e", 0, 0.5, 0.5], ["Ga", "1c", 0.5, 0.5, 0]], "relaxed_in": "r²SCAN", "starting_structure": "a calculated one, made by putting other elements into a structure from the Materials Project or the Crystallography Open Database and relaxing it with the learned potential PET-OMat"}, "values": {"filled_shells": {"Zr 4d": {"electrons_per_atom": 3.7, "centre_eV": -1.95, "lower_mark_eV": -5.9, "upper_mark_eV": -0.5}, "Zn 3d": {"electrons_per_atom": 9.9, "centre_eV": -7.31, "lower_mark_eV": -7.7, "upper_mark_eV": -7.0}, "Ga 4s": {"electrons_per_atom": 1.3, "centre_eV": -6.54, "lower_mark_eV": -8.8, "upper_mark_eV": -3.2}, "Ga 4p": {"electrons_per_atom": 2.8, "centre_eV": -2.99, "lower_mark_eV": -7.0, "upper_mark_eV": -0.8}}, "states_at_the_fermi_level_per_eV_per_atom": 0.29, "mean_states_per_eV_per_atom_in_ranges_from_the_fermi_level": {"−1.5 to 0 eV": 0.55, "−0.3 to 0 eV": 0.29, "0 to 0.3 eV": 0.28, "0 to 1.5 eV": 0.23}, "shares_at_the_fermi_level_percent": {"Zr 4d": 68, "Ga 4p": 13, "Zn 3d": 2, "the rest": 17}, "states_at_the_fermi_level_per_eV_per_atom_of_its_element": {"Zr 4d": 0.79, "Zn 3d": 0.01, "Ga 4s": 0.004, "Ga 4p": 0.15}}, "ground_state": {"method": "r²SCAN", "program": "our DFT code", "energy_above_hull_meV_per_atom": 0, "magnetic_order": "none"}, "notes_on_the_results": {"notes": ["Within 1.5 eV of the Fermi level the density of states, per eV and atom and averaged over about 0.1 eV, is highest (0.77) at −1.20 eV. It stays above half of that from −1.98 to −0.48 eV, which reaches beyond those 1.5 eV. Within 1.5 eV of the Fermi level it is lowest (0.17) at +1.25 eV."]}, "run_times": {"this_property": ["Our DFT code, r²SCAN single point with density of states (4 atoms, 9×9×9 k-mesh, 4,624-point k-mesh for the density of states): 17 s on 4 vCPUs (AMD EPYC)."]}}